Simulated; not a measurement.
{"series": "H that takes the H off one passivated site (at H183, a dangling bond on Si, backed by three C) in a stack of SiO₂ on the polar faces of 4H-SiC, by that H", "what_changes": "that H", "about": "These values are gathered from the members' own records, and the series may have further members that aren't given here. A pair of members is compared in the methods that have both. The methods disagree on it if two put it in opposite orders, each by more than any stated margin, and it's otherwise too close to tell if one is within that margin. Signs are counted likewise. A percentage is null where the mean size is within the margin. Agreement between methods doesn't show that they're right.", "quantities": [{"quantity": "the barrier from the start, in eV", "methods_and_checks": ["Plane-wave PAW DFT, with waves that fade out about a cutoff of 510 eV and end at 561, the one k-point (¼, ¼, ¼) and 0.01 eV of Gaussian smearing. A learned potential proposed each route, and r²SCAN and HSE06 each relaxed its ends and its elastic band, unless a member's note says otherwise. The other hybrids are single points on HSE06's path, and the other functionals on r²SCAN's. Each member has its own lowest route, so the partner atoms can differ, as well as what the series changes. A route has a start and an end. Each is this route's own local minimum, with the reactants or the products side by side, and their lowest form can lie well under it. A site alone was relaxed once from the clean stack's structure, with no search for lower forms. Against 10 measured activation energies of H₂'s reaction with dangling bonds and of the H's loss, with zero-point terms, HSE06 was 0.35 eV off on average (16% of their size). That missed our marks, but beat predicting no change between like cases. The others' mean misses were: HISS 0.36 eV (17%), r²SCAN 0.39 eV (18%). At the Si and Ge of a channel, its barriers counted from H₂ in the gas were on average 0.33 eV too low (21%), and its energies to free an H atom 0.48 eV too high (18%). Some of the measured barriers count from H₂ dissolved in the oxide, which could move that first error by 0.1 eV (6%) either way. Those are all in Si, SiGe, SiC or SiO₂, and no other material's, passivant's or step's energy was checked. For SiO₂ on the polar faces of 4H-SiC, the HSE06 barrier for holes from 4H-SiC into amorphous SiO₂, at its (0001) face, is 0.64 eV (23%) under the median of 4 laboratories' measurements, which span 1.1 eV. For SiO₂ on the polar faces of 4H-SiC, the HSE06 barrier for electrons from the valence edge of 4H-SiC into amorphous SiO₂, at its (0001) face, is 0.72 eV (12%) under one laboratory's measurement."], "members": [{"member": "H in a bond of the channel, with the charge +1", "note": "The step is Si–H + H in a bond of the channel → bare Si + H₂, in a cell of charge +1. In HSE06 and r²SCAN the end's H₂ is stretched, so it is bound to the site and not free. In HSE06 the program warned that an end may lie above its minimum, which would make the barrier from it too low.", "HSE06": 0.52, "HISS": 0.65, "r²SCAN": 0.5}, {"member": "H in a bond of the channel, with the charge −1", "note": "The step is Si–H + H in a bond of the channel → bare Si + H₂, in a cell of charge −1. In HSE06 and r²SCAN H284 starts on C153 alone, and not midway in a bond. In HSE06 and r²SCAN the program warned that an end may lie above its minimum, which would make the barrier from it too low. In HSE06 the path from the start has to climb at least 1.54 eV out of a well past the top, which is more than its barrier. So no rate is given that way. In HSE06 the path passes a well of at least 1.54 eV, so it is more than one step, and only one of its tops was climbed. In HSE06 the path dips at least 1.41 eV under its end on that side of the top, so the barrier from that dip is higher. In r²SCAN the path from the start has to climb at least 1.60 eV out of a well past the top, which is more than its barrier. So no rate is given that way. In r²SCAN the path passes a well of at least 1.60 eV, so it is more than one step, and only one of its tops was climbed. In r²SCAN the path dips at least 1.48 eV under its end on that side of the top, so the barrier from that dip is higher. In r²SCAN another route's start, with the reactants placed otherwise, lies 0.18 eV under this one's, so the barrier from there is that much higher.", "HSE06": 0.31, "HISS": 0.35, "r²SCAN": 0.23}, {"member": "a proton on an anion", "note": "The step is Si–H + H on an anion → bare Si + H₂, in a cell of charge +1. In HSE06 and r²SCAN the end's H₂ is stretched, so it is bound to the site and not free.", "HSE06": 0.9, "HISS": 1.05, "r²SCAN": 0.8}], "agreement": {"margin": 0.05, "all methods": {"on_each_member's_sign": {"agree": 3, "disagree": 0}, "on_each_pair's_order": {"agree": 3, "disagree": 0}}, "HISS against HSE06": {"on_each_member's_sign": {"agree": 3, "disagree": 0}, "on_each_pair's_order": {"agree": 3, "disagree": 0}, "mean_difference": 0.107, "mean_absolute_difference_as_percent_of_the_mean_size": 18.5, "mean_absolute_difference_in_changes_between_members_as_percent_of_their_mean_size": 18.6}, "r²SCAN against HSE06": {"on_each_member's_sign": {"agree": 3, "disagree": 0}, "on_each_pair's_order": {"agree": 3, "disagree": 0}, "mean_difference": -0.0667, "mean_absolute_difference_as_percent_of_the_mean_size": 11.6, "mean_absolute_difference_in_changes_between_members_as_percent_of_their_mean_size": 13.6}}}, {"quantity": "the reverse barrier, in eV", "methods_and_checks": ["Plane-wave PAW DFT, with waves that fade out about a cutoff of 510 eV and end at 561, the one k-point (¼, ¼, ¼) and 0.01 eV of Gaussian smearing. A learned potential proposed each route, and r²SCAN and HSE06 each relaxed its ends and its elastic band, unless a member's note says otherwise. The other hybrids are single points on HSE06's path, and the other functionals on r²SCAN's. Each member has its own lowest route, so the partner atoms can differ, as well as what the series changes. A route has a start and an end. Each is this route's own local minimum, with the reactants or the products side by side, and their lowest form can lie well under it. A site alone was relaxed once from the clean stack's structure, with no search for lower forms. Against 10 measured activation energies of H₂'s reaction with dangling bonds and of the H's loss, with zero-point terms, HSE06 was 0.35 eV off on average (16% of their size). That missed our marks, but beat predicting no change between like cases. The others' mean misses were: HISS 0.36 eV (17%), r²SCAN 0.39 eV (18%). At the Si and Ge of a channel, its barriers counted from H₂ in the gas were on average 0.33 eV too low (21%), and its energies to free an H atom 0.48 eV too high (18%). Some of the measured barriers count from H₂ dissolved in the oxide, which could move that first error by 0.1 eV (6%) either way. Those are all in Si, SiGe, SiC or SiO₂, and no other material's, passivant's or step's energy was checked. For SiO₂ on the polar faces of 4H-SiC, the HSE06 barrier for holes from 4H-SiC into amorphous SiO₂, at its (0001) face, is 0.64 eV (23%) under the median of 4 laboratories' measurements, which span 1.1 eV. For SiO₂ on the polar faces of 4H-SiC, the HSE06 barrier for electrons from the valence edge of 4H-SiC into amorphous SiO₂, at its (0001) face, is 0.72 eV (12%) under one laboratory's measurement."], "members": [{"member": "H in a bond of the channel, with the charge +1", "note": "The step is Si–H + H in a bond of the channel → bare Si + H₂, in a cell of charge +1. In HSE06 and r²SCAN the end's H₂ is stretched, so it is bound to the site and not free. In HSE06 the program warned that an end may lie above its minimum, which would make the barrier from it too low.", "HSE06": 0.92, "HISS": 0.98, "r²SCAN": 0.89}, {"member": "H in a bond of the channel, with the charge −1", "note": "The step is Si–H + H in a bond of the channel → bare Si + H₂, in a cell of charge −1. In HSE06 and r²SCAN H284 starts on C153 alone, and not midway in a bond. In HSE06 and r²SCAN the program warned that an end may lie above its minimum, which would make the barrier from it too low. In HSE06 the path from the start has to climb at least 1.54 eV out of a well past the top, which is more than its barrier. So no rate is given that way. In HSE06 the path passes a well of at least 1.54 eV, so it is more than one step, and only one of its tops was climbed. In HSE06 the path dips at least 1.41 eV under its end on that side of the top, so the barrier from that dip is higher. In r²SCAN the path from the start has to climb at least 1.60 eV out of a well past the top, which is more than its barrier. So no rate is given that way. In r²SCAN the path passes a well of at least 1.60 eV, so it is more than one step, and only one of its tops was climbed. In r²SCAN the path dips at least 1.48 eV under its end on that side of the top, so the barrier from that dip is higher. In r²SCAN another route's start, with the reactants placed otherwise, lies 0.18 eV under this one's, so the barrier from there is that much higher.", "HSE06": 1.07, "HISS": 1.01, "r²SCAN": 0.98}, {"member": "a proton on an anion", "note": "The step is Si–H + H on an anion → bare Si + H₂, in a cell of charge +1. In HSE06 and r²SCAN the end's H₂ is stretched, so it is bound to the site and not free.", "HSE06": 0.33, "HISS": 0.41, "r²SCAN": 0.3}], "agreement": {"margin": 0.05, "all methods": {"on_each_member's_sign": {"agree": 3, "disagree": 0}, "on_each_pair's_order": {"agree": 2, "disagree": 0, "too_close_to_tell": 1}}, "HISS against HSE06": {"on_each_member's_sign": {"agree": 3, "disagree": 0}, "on_each_pair's_order": {"agree": 2, "disagree": 0, "too_close_to_tell": 1}, "mean_difference": 0.0267, "mean_absolute_difference_as_percent_of_the_mean_size": 8.6, "mean_absolute_difference_in_changes_between_members_as_percent_of_their_mean_size": 18.9}, "r²SCAN against HSE06": {"on_each_member's_sign": {"agree": 3, "disagree": 0}, "on_each_pair's_order": {"agree": 3, "disagree": 0}, "mean_difference": -0.05, "mean_absolute_difference_as_percent_of_the_mean_size": 6.5, "mean_absolute_difference_in_changes_between_members_as_percent_of_their_mean_size": 8.1}}}, {"quantity": "the reaction energy, in eV", "methods_and_checks": ["Plane-wave PAW DFT, with waves that fade out about a cutoff of 510 eV and end at 561, the one k-point (¼, ¼, ¼) and 0.01 eV of Gaussian smearing. A learned potential proposed each route, and r²SCAN and HSE06 each relaxed its ends and its elastic band, unless a member's note says otherwise. The other hybrids are single points on HSE06's path, and the other functionals on r²SCAN's. Each member has its own lowest route, so the partner atoms can differ, as well as what the series changes. A route has a start and an end. Each is this route's own local minimum, with the reactants or the products side by side, and their lowest form can lie well under it. A site alone was relaxed once from the clean stack's structure, with no search for lower forms. Against 10 measured activation energies of H₂'s reaction with dangling bonds and of the H's loss, with zero-point terms, HSE06 was 0.35 eV off on average (16% of their size). That missed our marks, but beat predicting no change between like cases. The others' mean misses were: HISS 0.36 eV (17%), r²SCAN 0.39 eV (18%). At the Si and Ge of a channel, its barriers counted from H₂ in the gas were on average 0.33 eV too low (21%), and its energies to free an H atom 0.48 eV too high (18%). Some of the measured barriers count from H₂ dissolved in the oxide, which could move that first error by 0.1 eV (6%) either way. Those are all in Si, SiGe, SiC or SiO₂, and no other material's, passivant's or step's energy was checked. For SiO₂ on the polar faces of 4H-SiC, the HSE06 barrier for holes from 4H-SiC into amorphous SiO₂, at its (0001) face, is 0.64 eV (23%) under the median of 4 laboratories' measurements, which span 1.1 eV. For SiO₂ on the polar faces of 4H-SiC, the HSE06 barrier for electrons from the valence edge of 4H-SiC into amorphous SiO₂, at its (0001) face, is 0.72 eV (12%) under one laboratory's measurement."], "members": [{"member": "H in a bond of the channel, with the charge +1", "note": "The step is Si–H + H in a bond of the channel → bare Si + H₂, in a cell of charge +1. In HSE06 and r²SCAN the end's H₂ is stretched, so it is bound to the site and not free. In HSE06 the program warned that an end may lie above its minimum, which would make the barrier from it too low.", "HSE06": -0.4, "HISS": -0.33, "r²SCAN": -0.38}, {"member": "H in a bond of the channel, with the charge −1", "note": "The step is Si–H + H in a bond of the channel → bare Si + H₂, in a cell of charge −1. In HSE06 and r²SCAN H284 starts on C153 alone, and not midway in a bond. In HSE06 and r²SCAN the program warned that an end may lie above its minimum, which would make the barrier from it too low. In HSE06 the path from the start has to climb at least 1.54 eV out of a well past the top, which is more than its barrier. So no rate is given that way. In HSE06 the path passes a well of at least 1.54 eV, so it is more than one step, and only one of its tops was climbed. In HSE06 the path dips at least 1.41 eV under its end on that side of the top, so the barrier from that dip is higher. In r²SCAN the path from the start has to climb at least 1.60 eV out of a well past the top, which is more than its barrier. So no rate is given that way. In r²SCAN the path passes a well of at least 1.60 eV, so it is more than one step, and only one of its tops was climbed. In r²SCAN the path dips at least 1.48 eV under its end on that side of the top, so the barrier from that dip is higher. In r²SCAN another route's start, with the reactants placed otherwise, lies 0.18 eV under this one's, so the barrier from there is that much higher.", "HSE06": -0.76, "HISS": -0.67, "r²SCAN": -0.75}, {"member": "a proton on an anion", "note": "The step is Si–H + H on an anion → bare Si + H₂, in a cell of charge +1. In HSE06 and r²SCAN the end's H₂ is stretched, so it is bound to the site and not free.", "HSE06": 0.57, "HISS": 0.65, "r²SCAN": 0.5}], "agreement": {"margin": 0.05, "all methods": {"on_each_member's_sign": {"agree": 3, "disagree": 0}, "on_each_pair's_order": {"agree": 3, "disagree": 0}}, "HISS against HSE06": {"on_each_member's_sign": {"agree": 3, "disagree": 0}, "on_each_pair's_order": {"agree": 3, "disagree": 0}, "mean_difference": 0.08, "mean_absolute_difference_as_percent_of_the_mean_size": 13.9, "mean_absolute_difference_in_changes_between_members_as_percent_of_their_mean_size": 1.5}, "r²SCAN against HSE06": {"on_each_member's_sign": {"agree": 3, "disagree": 0}, "on_each_pair's_order": {"agree": 3, "disagree": 0}, "mean_difference": -0.0133, "mean_absolute_difference_as_percent_of_the_mean_size": 5.8, "mean_absolute_difference_in_changes_between_members_as_percent_of_their_mean_size": 6.8}}}]}